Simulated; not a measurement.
{"formula": "Co6AgP4", "space_group": "P-6m2", "property": "Bader charges", "method": {"name": "r²SCAN, with Bader's analysis of the density", "program": "our DFT code", "known_error": "In our tests on over 100 crystals, our DFT code's and VASP's mean charges of an element differed by 0.01 e in the median, and by about 0.3 e at most, in perchlorates, where our DFT code's match a calculation with all the electrons."}, "notes": ["Sites are numbered by element in the order of the structure's list, and are given only where an element's atoms differ by 0.05 e or more.", "A Bader charge is not an oxidation state: in a salt it's usually smaller, and in an alloy it also counts how the atoms share the space.", "Our own script averages the atoms' charges, and gives any maximum of the density on a bond between two like atoms of a non-metal or metalloid to those atoms.", "Electrons between the atoms, as in an electride, count as an atom's unless the density has a maximum there.", "The remaining notes are on the crystal's structure and ground state.", "r²SCAN puts the magnetic metals Cr, Fe and Co too low in energy beside many of their compounds, so one that has been made can seem unstable, most of all where that element is among its competing phases.", "r²SCAN can give a metal moments that are too large, or that the real one lacks, and can choose the wrong order."], "values": {"mean_charges_e": {"Co": 0.22, "Ag": 0.32, "P": -0.41}, "charges_of_unlike_sites_e": {"Co1": 0.27, "Co2": 0.17, "P1": -0.55, "P2": -0.36}, "mean_basin_volumes_Å3": {"Co": 9.7, "Ag": 14.2, "P": 12.7}}, "structure": {"cell": {"a": 6.553, "c": 3.316}, "sites": [["Co", "3j", 0.5362, 0.4638, 0], ["Co", "3k", 0.1981, 0.8019, 0.5], ["Ag", "1a", 0, 0, 0], ["P", "1c", "1/3", "2/3", 0], ["P", "3k", 0.8131, 0.1869, 0.5]], "relaxed_in": "r²SCAN", "starting_structure": "a calculated one from the Open Quantum Materials Database"}, "ground_state": {"method": "r²SCAN", "program": "our DFT code", "energy_above_hull_meV_per_atom": 56, "magnetic_order": "antiferromagnetic"}, "run_times": {"this_property": ["Our DFT code, r²SCAN single point with Bader charges (22 atoms, 512 k-points, spin-polarised): 2.4 min on 16 vCPUs (AMD EPYC)."]}}